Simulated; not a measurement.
{"formula": "GaSe2", "space_group": "P1", "property": "refractive index and optical absorption", "method": {"name": "r²SCAN+rVV10 by independent particles, moved to HSE06's gap, without excitons, local fields, phonons or spin–orbit coupling", "program": "dft", "known_error": "In our tests on 54 crystals with direct gaps over 1.2 eV, it missed the refractive index measured below the gap by 3% on average, while Abbe numbers were about a quarter too high, and absorption near the edge was often only half the measured."}, "notes": ["Local fields, which are strong in a molecule or a molecular ion, would lower the index most along its bonds, and can halve the birefringence.", "The onsets share the error of HSE06's gap. In our tests on 150 semiconductors to which it gave 1 to 4 eV, HSE06 missed the measured gap by 0.3 eV on average, and was up to about 1 eV too narrow in ionic ones.", "Coordinates of k are in the reciprocal axes of the conventional cell."], "caution": "Some of these results are doubtful; see the notes after them.", "values": {"refractive_index_at_long_wavelengths": 2.87, "electronic_permittivity": 8.23, "refractive_index_at_589_nm": 3.32, "refractive_index_at_589_nm_by_polarisation": {"at 42° from a": 2.76, "at 49° from c": 2.95, "at 42° from b": 4.1}, "birefringence_at_long_wavelengths": 0.786, "birefringence_at_589_nm": 1.341, "abbe_number": null, "onset_of_direct_absorption_at_1_per_μm_eV": 1.67, "onset_above_band_gap_eV": 0.07, "onset_of_direct_absorption_at_10_per_μm_eV": 2.55, "direct_absorption_at_589_nm_per_μm": 4.8, "efficiency_of_an_ideal_solar_cell_0.5_μm_thick_by_direct_absorption_percent": 27.4}, "structure": {"cell": {"a": 3.849, "b": 6.041, "c": 6.901, "alpha": 69.54, "beta": 87.06, "gamma": 81.91}, "sites": [["Ga", "1a", 0, 0, 0], ["Ga", "1a", 0.324, 0.582, 0.739], ["Se", "1a", 0.1234, 0.9949, 0.6667], ["Se", "1a", 0.4014, 0.4863, 0.4292], ["Se", "1a", 0.4973, 0.8919, 0.2387], ["Se", "1a", 0.8427, 0.4184, 0.9709]], "relaxed_in": "r²SCAN+rVV10", "starting_structure": "a calculated one from the Alexandria database"}, "ground_state": {"method": "r²SCAN+rVV10", "program": "dft", "energy_above_hull_meV_per_atom": 82, "magnetic_order": "none"}, "notes_on_the_results": {"notes": ["Every transition is moved up by 0.53 eV, which makes the least direct gap 1.64 eV, as in HSE06. The band gap in HSE06 is 1.60 eV, and without phonons nothing is absorbed between the two.", "The transition across r²SCAN+rVV10's least direct gap, at a point near k = (0.02, 0.23, −0.08), is allowed: its Kane energy 2|p|²/m is 1.04 eV, as a mean over polarisations.", "Some polarisation reaches 1 per μm at 1.64 eV, and at 2.38 eV all of them do, a spread of 0.73 eV. The first polarisation lies at 19° from a and the last at 15° from c, 88° apart.", "Up to 9 eV, the mean ε₂, smoothed, has peaks of 10 at 3.8 eV and 10 at 5.7 eV.", "Light of 589 nm lies above the direct gap, so the index there is the real part of a complex one, which we haven't tested and which can change fast with the wavelength. The mean index rises by 0.1916 from 656 to 486 nm, for an Abbe number of 12.1, which doesn't count, since the crystal absorbs at or near those wavelengths.", "Sunlight (AM1.5G) offers 25.4 mA/cm² above the band gap of 1.60 eV, of which a film 500 nm thick on a mirror, with no reflection at its front, absorbs 22.8. With only the radiative loss of a perfect absorber with that gap, a film's efficiency would be 27.4%.", "The remaining notes are on the crystal's structure and ground state.", "At its size, the gap in r²SCAN+rVV10 is typically 20 to 40% too narrow, by our tests, and can be under half the real one."]}, "run_times": {"this_property": ["HSE06 single point with band energies (6 atoms, 112 k-points, bands at 6 k-points): 42 s on 16 vCPUs (AMD EPYC).", "r²SCAN+rVV10 single point with independent-particle optics, 2 runs (6 atoms, 120 k-points): 34 s (1 k-point for the optics, 10 empty bands) and 11 min (28 empty bands) on 4 vCPUs (AMD EPYC).", "Together these used 57 vCPU-minutes."]}}